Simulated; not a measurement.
{"formula": "Fr2KYBr6", "space_group": "Fm-3m", "property": "relaxed structure and formation energy", "method": {"name": "r²SCAN+rVV10", "program": "dft", "known_error": "On compounds with a large volume per atom in our tests, it missed measured formation enthalpies by 0.06 eV per atom and volumes by 1.7% on average."}, "notes": ["A learned potential took the relaxation's first steps, and DFT finished it. No distortion of lower symmetry was looked for, except any that an order of spins or orbitals brings, so the crystal may be unstable against one.", "The values with spin–orbit coupling rest on a further run, with no atom moved. All the others leave it out.", "The hull is built from a list of measured and predicted phases of these elements, in the same method. Most of those were relaxed by a learned potential and then loosely by DFT, which in a few left the potential's cell as it was.", "Our list of phases has no other structure of this formula, so none was compared.", "Nearly all the compounds of Fr from which the hull is built are copies of like elements' compounds, so a missing competing phase is likelier than usual.", "Francium has no stable isotope, so this crystal is radioactive.", "The gap of a halide in r²SCAN+rVV10 is typically 25 to 35% too narrow, by our tests."], "structure": {"cell": {"a": 11.661}, "sites": [["Fr", "8c", 0.25, 0.25, 0.25], ["K", "4a", 0, 0, 0], ["Y", "4b", 0.5, 0.5, 0.5], ["Br", "24e", 0.2627, 0, 0]], "relaxed_in": "r²SCAN+rVV10", "before_relaxation": {"source": "a guess, made by putting other elements into another crystal's structure, with its cell estimated from like compounds, by learned potentials and a fit to DFT's volumes", "space_group": "Fm-3m", "cell": {"a": 11.887}, "sites": [["Fr", "8c", 0.25, 0.25, 0.25], ["K", "4a", 0, 0, 0], ["Y", "4b", 0.5, 0.5, 0.5], ["Br", "24e", 0.2633, 0, 0]]}}, "values": {"formation_energy_eV_per_atom": -2.1, "energy_above_hull_meV_per_atom": 4, "band_gap_eV": 4.84, "gap_is_direct": true, "least_direct_gap_eV": 4.84, "density_g_per_cm3": 4.41, "volume_Å3_per_atom": 39.64, "magnetic_order": "none", "formation_energy_with_spin_orbit_eV_per_atom": -2.096, "band_gap_with_spin_orbit_eV": 4.74, "least_direct_gap_with_spin_orbit_eV": 4.74, "dimensions_of_bonding": 3, "is_polar": false, "nearest_neighbours_Å": {"Y–Br": 2.77, "K–Br": 3.06, "Fr–Br": 4.13}, "neighbours": {"Fr": "12 Br at 4.13 Å [FrBr₁₂ cuboctahedron]", "K": "6 Br at 3.06 Å [KBr₆ octahedron]", "Y": "6 Br at 2.77 Å [YBr₆ octahedron]", "Br": "1 Y at 2.77 Å, 1 K at 3.06 Å and 4 Fr at 4.13 Å"}, "lowest_mixture_of_other_formulas": [{"formula": "Fr3Y2Br9", "space_group": "R-3c", "share_of_atoms": 0.467, "formation_energy_eV_per_atom": -2.152, "structure_is_by_analogy": true}, {"formula": "Fr3YBr6", "space_group": "C2/c", "share_of_atoms": 0.333, "formation_energy_eV_per_atom": -2.113, "structure_is_by_analogy": true}, {"formula": "KBr", "space_group": "Fm-3m", "share_of_atoms": 0.2, "formation_energy_eV_per_atom": -1.979, "structure_is_from": "the Materials Project"}], "energy_above_that_mixture_meV_per_atom": 4}, "notes_on_the_results": {"notes": ["The formation energy is relative to bcc Fr (a calculated form, as the solid has never been made), bcc K, hcp Y (ferromagnetic in r²SCAN+rVV10, unlike the real metal; the moments lower that metal by about 40 meV per Y atom) and solid Br₂.", "The relaxed crystal is itself among the listed phases, one built by analogy with a form of Cs₂KYBr₆.", "No moments survive from a start with parallel spins.", "The band gap is direct, at Γ."]}, "run_times": {"relaxation_and_ground_state": ["The learned potential PET-MAD, first guess at the structure, which DFT may not use (10 atoms): 14 s on 4 vCPUs (AMD EPYC).", "r²SCAN+rVV10 single point, 2 runs (10 atoms): 32 s (3×3×3 k-mesh, spin-polarised) and 33 s (16 k-points) on 4 vCPUs (Intel Xeon).", "r²SCAN+rVV10 relaxation (10 atoms, 3×3×3 k-mesh, 6 steps): 97 s on 4 vCPUs (Intel Xeon).", "r²SCAN+rVV10 relaxation (10 atoms, 5×5×5 k-mesh, 2 steps): 16 s on 16 vCPUs (Intel Xeon).", "r²SCAN+rVV10 single point with band energies, 2 runs (10 atoms, 3×3×3 k-mesh): 15 s (bands at 2 k-points) and 22 s (bands at 22 k-points) on 4 vCPUs (Intel Xeon).", "r²SCAN+rVV10+SOC single point with band energies (10 atoms, 16 k-points, bands at 6 k-points): 32 s on 16 vCPUs (Intel Xeon).", "Together these used 27 vCPU-minutes."]}}